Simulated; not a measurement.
{"material": "amorphous Ge₂₇Sb₂₅Ga₁₇Te₃₁", "family": "selector and phase-change alloys", "design": {"base": "Sb", "second": "Te", "second_percent": 31, "third": "Ge", "third_percent": 27, "fourth": "Ga", "fourth_percent": 17}, "nominal_atomic_percent": {"Ga": 17.0, "Ge": 27.0, "Sb": 25.0, "Te": 31.0}, "method": "One cell of this glass, which learned potentials quenched from the melt and DFT then relaxed. One cell's values scatter about the glass's. The melts were cooled under a load, which was chosen to bring six trial glasses near their measured densities. So fast a quench leaves more disorder than a real glass has, and the composition may really crystallise or unmix. The cells were relaxed in r²SCAN+rVV10 at one k-point, without spin, first by VASP and then more tightly by our DFT code, which moved this cell's atoms by up to 0.06 Å. The density, the neighbours, the spectrum and HSE06's levels are our DFT code's, of the cells as it left them. The moduli, the formation energy and any dielectric constant are VASP's, of the cells as VASP had left them. A cell counts as relaxed if no force is over 0.15 eV/Å. A learned potential proposes how the ions follow a strain or a field, and directions in which it slides are pinned. That can leave one cell's modulus a fifth too high. The moduli are Voigt's averages, an upper bound. Neighbours are counted within 0.4 Å of the sum of their covalent radii but not across four-membered rings, and their means are over the atoms. The mean bond length averages each kind of bond's median. The formation energy is from the elements' crystals and molecules, whose runs had their own cutoff and k-meshes, with no correction. The electrons' responses are plain r²SCAN's. The spectrum is our DFT code's, of independent electrons on a 2×2×2 mesh, with the empty bands raised by HSE06's shift. Tauc's line is fitted where α is 100,000 to 400,000 per cm. The index is at 1550 nm, from that spectrum alone. The index leaves out the defects' absorption, below the Tauc gap or under 0.25 eV in r²SCAN. A nearly gapless cell's index can be a fifth from the others'. In plain r²SCAN this cell's gap is 0.33 eV at Γ, but 0.13 eV on the spectrum's mesh, so a gap at Γ overstates its band gap.", "check_against_measurements": {"summary": "Against measurements on chalcogenide films and glasses, this method's mean error, and its root-mean-square error in a change, were: density 3% low and 4% (32 cases, and 1 with no value); Young's modulus 14% low and 20% (32 cases); index 7% high and 11% (18 cases); dielectric constant κ 4% high and 24% (8 cases, and 2 with no value); Tauc gap 22% low and 29% (27 cases). Over amorphous materials of all sorts, they were 1% high and 2% for 50 bond lengths, and 1% high and 13% for 53 coordination numbers. Between like materials the Tauc gap did no better than predicting no change. There were too few cases to judge dielectric constant κ. No formation energy or thermal conductivity was compared. The check didn't have our DFT code's relaxation, spectra and levels, so the errors with those are untested.", "properties": {"density": {"bar": "met", "least_change_taken_as_resolved": "10%"}, "Young's modulus": {"bar": "missed, with an error in a change of 20%, against a bar of 13% and 44% for predicting no change", "least_change_taken_as_resolved": "22%"}, "refractive index": {"bar": "missed, with an error in a change of 11%, against a bar of 3.5% and 22% for predicting no change", "least_change_taken_as_resolved": "13%"}, "mean bond length": {"bar": "missed, with an error in a change of 2.7% among films, against a bar of 2% and 22% for predicting no change", "least_change_taken_as_resolved": "4%"}, "mean coordination number": {"bar": "missed, with an error in a change of 13% (15% among films), against a bar of 10% and 69% for predicting no change", "least_change_taken_as_resolved": "17%"}}, "failed": {"Tauc gap, between like materials": "an error in a change of 29%, against a bar of 9% and 24% for predicting no change"}}, "atoms_in_the_cell": {"Ga": 17, "Ge": 27, "Sb": 25, "Te": 31}, "density_g_per_cm3": 5.629, "youngs_modulus_gpa": null, "mean_coordination": 3.4, "mean_bond_length_angstrom": 2.675, "formation_energy_ev_per_atom": 0.009, "refractive_index": 4.911, "tauc_gap_ev": 0.32, "bulk_modulus_gpa": null, "shear_modulus_gpa": null, "hse06_gap_between_levels_at_gamma_ev": 0.493, "failures": ["It gave no response to a field. As VASP had left it, its gap in r²SCAN is under 0.25 eV, which is too narrow for a finite field."], "structure_from_the_learned_potential": {"cubic_cell_side_angstrom": 14.418, "positions_angstrom": {"Ga": [[1.852, 8.283, 14.27], [6.287, 0.184, 0.09], [5.516, 8.537, 6.371], [7.05, 7.938, 2.154], [12.078, 9.974, 6.28], [13.404, 5.155, 1.95], [0.002, 6.003, 5.556], [11.366, 3.854, 7.296], [9.346, 13.098, 4.15], [4.406, 0.978, 7.357], [12.386, 9.555, 0.413], [3.769, 9.735, 3.065], [2.869, 10.753, 6.98], [10.913, 4.305, 4.092], [4.571, 13.416, 4.351], [0.325, 2.244, 11.754], [2.293, 13.86, 14.017]], "Ge": [[7.703, 11.17, 4.959], [7.133, 0.658, 10.113], [13.157, 12.516, 4.257], [13.078, 13.347, 12.407], [7.55, 1.015, 12.55], [1.058, 12.686, 3.375], [8.613, 6.639, 10.481], [3.709, 0.838, 3.02], [8.709, 4.198, 10.604], [8.133, 7.811, 8.32], [5.686, 1.778, 1.879], [9.625, 10.891, 12.372], [1.627, 0.174, 1.864], [2.527, 12.614, 5.382], [6.585, 9.473, 9.525], [5.148, 7.602, 10.163], [5.206, 10.507, 7.808], [9.88, 12.687, 14.082], [11.577, 11.758, 11.095], [6.024, 14.121, 6.112], [1.595, 5.761, 13.827], [7.762, 3.464, 12.738], [0.287, 4.282, 10.301], [1.865, 5.82, 11.365], [6.829, 12.141, 7.192], [2.188, 3.57, 0.496], [7.982, 12.86, 9.336]], "Sb": [[10.193, 2.448, 2.243], [10.595, 12.838, 8.802], [0.933, 11.958, 12.736], [6.74, 7.382, 12.292], [5.719, 5.001, 13.529], [8.338, 0.738, 5.597], [2.749, 2.819, 4.513], [2.564, 8.254, 10.371], [11.07, 7.131, 11.341], [12.353, 9.403, 10.0], [10.033, 8.703, 13.874], [12.408, 5.319, 9.372], [7.156, 11.327, 11.373], [7.944, 2.663, 8.524], [11.181, 3.257, 10.94], [7.583, 2.709, 3.623], [13.334, 8.702, 2.831], [4.216, 4.002, 2.175], [0.89, 10.45, 8.735], [12.933, 2.362, 13.719], [10.641, 1.66, 8.613], [2.026, 3.6, 8.42], [0.066, 2.483, 1.743], [1.873, 12.801, 10.158], [7.245, 5.34, 1.543]], "Te": [[13.384, 5.298, 13.69], [1.02, 6.351, 3.111], [1.984, 6.126, 7.265], [10.11, 0.416, 12.576], [2.761, 1.877, 12.914], [3.62, 9.441, 12.669], [5.807, 6.355, 7.905], [5.759, 11.51, 3.011], [4.964, 3.278, 6.128], [8.467, 13.729, 1.59], [3.844, 4.369, 10.46], [11.241, 6.558, 2.641], [9.306, 4.894, 6.078], [1.502, 10.454, 1.86], [13.239, 3.604, 5.402], [4.551, 0.645, 9.93], [11.243, 10.676, 3.834], [7.713, 8.44, 4.802], [8.143, 9.994, 1.071], [3.051, 8.639, 5.31], [13.966, 8.843, 12.827], [4.454, 7.645, 1.716], [12.307, 12.281, 0.596], [4.628, 12.678, 14.134], [10.155, 10.044, 8.12], [9.567, 4.442, 0.101], [1.887, 0.379, 6.668], [13.568, 12.046, 6.9], [14.169, 0.328, 9.972], [12.532, 7.479, 6.601], [11.66, 0.193, 4.292]]}}, "structure_relaxed_by_dft": {"cubic_cell_side_angstrom": 14.411, "positions_angstrom": {"Ga": [[2.721, 8.114, 0.021], [6.227, 0.127, 0.099], [5.453, 8.531, 6.394], [7.283, 7.881, 2.208], [11.899, 9.921, 6.25], [13.446, 5.173, 1.655], [0.037, 5.879, 5.483], [11.288, 3.967, 7.307], [9.21, 13.157, 4.206], [4.324, 0.986, 7.449], [12.438, 9.615, 0.411], [3.822, 9.749, 3.11], [2.875, 10.85, 6.933], [10.894, 4.399, 4.097], [4.648, 13.568, 4.351], [0.319, 2.208, 11.766], [2.335, 13.806, 14.123]], "Ge": [[7.71, 11.231, 5.04], [7.043, 0.684, 10.073], [13.169, 12.347, 4.098], [13.108, 13.381, 12.524], [7.387, 1.014, 12.515], [1.093, 12.469, 3.272], [8.571, 6.691, 10.508], [3.511, 0.878, 2.939], [8.66, 4.253, 10.646], [8.103, 7.855, 8.308], [5.745, 1.661, 1.982], [9.593, 10.894, 12.367], [1.375, 0.076, 1.866], [2.539, 12.688, 5.286], [6.558, 9.545, 9.528], [5.171, 7.647, 10.199], [5.188, 10.545, 7.78], [9.806, 12.677, 14.119], [11.534, 11.841, 11.14], [6.024, 14.238, 6.188], [1.903, 5.809, 13.745], [7.695, 3.462, 12.758], [0.31, 4.306, 10.413], [2.102, 5.75, 11.29], [6.811, 12.203, 7.219], [2.063, 3.476, 0.376], [7.962, 12.888, 9.377]], "Sb": [[10.121, 2.461, 2.322], [10.54, 12.818, 8.834], [1.013, 12.013, 12.53], [6.736, 7.397, 12.37], [5.722, 5.047, 13.597], [8.366, 0.834, 5.698], [2.567, 2.685, 4.665], [2.584, 8.176, 10.253], [11.043, 7.066, 11.442], [12.459, 9.411, 10.305], [10.08, 8.722, 13.862], [12.41, 5.316, 9.451], [7.12, 11.375, 11.409], [7.794, 2.789, 8.586], [11.117, 3.26, 10.956], [7.535, 2.784, 3.755], [13.545, 8.648, 2.784], [4.033, 3.682, 2.18], [0.648, 10.57, 8.409], [12.849, 1.721, 13.54], [10.459, 1.747, 8.526], [1.901, 3.466, 8.451], [14.221, 2.441, 1.555], [1.597, 12.942, 9.833], [7.352, 5.283, 1.56]], "Te": [[13.671, 5.948, 13.564], [1.06, 6.188, 3.055], [2.007, 5.971, 7.248], [9.923, 0.377, 12.555], [2.774, 1.758, 12.869], [3.634, 9.633, 12.462], [5.743, 6.341, 7.913], [5.832, 11.567, 3.092], [4.853, 3.282, 6.119], [8.393, 13.772, 1.61], [3.908, 4.106, 10.323], [11.365, 6.559, 2.594], [9.334, 5.156, 6.066], [1.69, 10.23, 1.586], [13.147, 3.563, 5.415], [4.481, 0.249, 9.941], [11.307, 10.48, 3.721], [7.718, 8.473, 4.906], [8.26, 9.999, 1.156], [2.977, 8.684, 5.323], [14.173, 9.296, 12.815], [4.615, 7.551, 1.908], [12.287, 12.35, 0.614], [4.611, 12.555, 14.304], [10.131, 9.996, 8.206], [9.615, 4.371, 0.097], [1.798, 0.363, 6.669], [13.32, 12.185, 6.798], [13.883, 0.383, 9.94], [13.287, 7.834, 6.834], [11.593, 14.396, 4.259]]}}, "structure_as_vasp_had_left_it": {"cubic_cell_side_angstrom": 14.427, "positions_angstrom": {"Ga": [[2.763, 8.122, 0.037], [6.225, 0.122, 0.092], [5.463, 8.536, 6.408], [7.317, 7.883, 2.224], [11.917, 9.924, 6.254], [13.47, 5.197, 1.649], [0.043, 5.88, 5.492], [11.302, 3.964, 7.307], [9.219, 13.168, 4.206], [4.323, 0.984, 7.46], [12.461, 9.643, 0.409], [3.831, 9.748, 3.12], [2.875, 10.854, 6.951], [10.913, 4.408, 4.094], [4.649, 13.576, 4.358], [0.296, 2.23, 11.798], [2.319, 13.832, 14.152]], "Ge": [[7.719, 11.242, 5.044], [7.042, 0.679, 10.079], [13.17, 12.349, 4.088], [13.096, 13.437, 12.515], [7.389, 1.008, 12.524], [1.087, 12.472, 3.269], [8.587, 6.684, 10.521], [3.504, 0.878, 2.942], [8.676, 4.243, 10.661], [8.121, 7.854, 8.319], [5.753, 1.658, 1.982], [9.608, 10.905, 12.376], [1.353, 0.081, 1.88], [2.533, 12.692, 5.293], [6.572, 9.547, 9.544], [5.181, 7.643, 10.213], [5.193, 10.549, 7.797], [9.819, 12.688, 14.132], [11.547, 11.852, 11.14], [6.024, 14.251, 6.197], [1.919, 5.83, 13.769], [7.709, 3.457, 12.777], [0.312, 4.321, 10.435], [2.111, 5.762, 11.311], [6.814, 12.212, 7.229], [2.059, 3.491, 0.383], [7.968, 12.897, 9.388]], "Sb": [[10.14, 2.452, 2.329], [10.549, 12.828, 8.827], [0.99, 12.074, 12.529], [6.754, 7.402, 12.388], [5.734, 5.047, 13.62], [8.376, 0.83, 5.705], [2.561, 2.687, 4.683], [2.593, 8.188, 10.264], [11.061, 7.058, 11.461], [12.478, 9.413, 10.313], [10.103, 8.73, 13.873], [12.425, 5.317, 9.456], [7.126, 11.383, 11.429], [7.791, 2.794, 8.589], [11.138, 3.236, 10.947], [7.543, 2.79, 3.759], [13.567, 8.667, 2.789], [4.036, 3.683, 2.189], [0.636, 10.584, 8.428], [12.824, 1.766, 13.572], [10.457, 1.732, 8.505], [1.907, 3.456, 8.478], [14.226, 2.472, 1.567], [1.575, 12.995, 9.82], [7.379, 5.281, 1.568]], "Te": [[13.703, 6.005, 13.58], [1.066, 6.21, 3.062], [2.017, 5.964, 7.258], [9.928, 0.363, 12.546], [2.761, 1.767, 12.89], [3.653, 9.635, 12.48], [5.754, 6.337, 7.921], [5.84, 11.574, 3.089], [4.862, 3.284, 6.126], [8.399, 13.786, 1.605], [3.922, 4.113, 10.346], [11.382, 6.575, 2.591], [9.352, 5.167, 6.065], [1.709, 10.228, 1.579], [13.167, 3.563, 5.412], [4.472, 0.24, 9.957], [11.301, 10.48, 3.724], [7.743, 8.482, 4.923], [8.269, 10.004, 1.149], [2.981, 8.683, 5.335], [14.204, 9.341, 12.822], [4.644, 7.539, 1.932], [12.303, 12.382, 0.613], [4.598, 12.571, 14.318], [10.152, 9.992, 8.219], [9.641, 4.366, 0.094], [1.79, 0.362, 6.67], [13.331, 12.196, 6.796], [13.863, 0.419, 9.95], [13.326, 7.849, 6.842], [11.605, 14.413, 4.261]]}}, "notes_on_the_results": {"why_null": "Values of youngs_modulus_gpa, bulk_modulus_gpa and shear_modulus_gpa that aren't known to be sound are left out."}, "run_times": ["melt and quench on a learned NEP in LAMMPS, and an anneal on PET-MAD-S 1.6, 6 runs (100 atoms): 735 to 1,017 s each on 4 vCPUs (AMD EPYC, Intel Xeon).", "r²SCAN+rVV10 relaxation in our DFT code, 6 runs (100 atoms): 65 to 126 s each on 8 vCPUs (AMD EPYC).", "r²SCAN optical spectrum and HSE06 levels in our DFT code, 6 runs (100 atoms): 120 to 184 s each on 16 vCPUs (AMD EPYC, Intel Xeon)."]}